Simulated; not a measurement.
{"formula": "CsRbCdH4", "space_group": "Cmcm", "property": "electric field gradients and quadrupole couplings", "method": {"name": "r²SCAN", "program": "dft", "known_error": "In our tests on 74 crystals, 83 quadrupole couplings of various elements lay typically 10% from the measured ones, and within 25% four times in five, though small ones can be far off."}, "notes": ["The gradients are for atoms at rest. Vzz is the tensor's principal value of largest size. A coupling is the size of eQVzz/h, for the isotope's tabulated quadrupole moment Q (Stone, IAEA, INDC(NDS)-0833, 2021). A site's number counts its element's sites in the structure's order.", "Our tests had no ²H.", "The remaining notes are on the crystal's structure and ground state.", "The gap in r²SCAN is typically 20 to 30% too narrow, by our tests."], "caution": "Some of these results are doubtful; see the notes after them.", "values": {"sites": {"Cs": {"Vzz_1e21_V_per_m2": -5.5, "asymmetry": 0.53, "isotope": "133Cs", "quadrupole_coupling_size_MHz": 0.456, "highest_NQR_line_MHz": 0.095}, "Rb": {"Vzz_1e21_V_per_m2": -1.36, "asymmetry": 0.87, "Vzz_axis": "along b", "isotope": "87Rb", "quadrupole_coupling_size_MHz": 4.38, "highest_NQR_line_MHz": 2.45}, "Cd": {"Vzz_1e21_V_per_m2": -1.53, "asymmetry": 0.88}, "H1": {"Vzz_1e21_V_per_m2": 0.61, "asymmetry": 0.05, "isotope": "2H", "quadrupole_coupling_size_MHz": 0.042, "highest_NQR_line_MHz": 0.032}, "H2": {"Vzz_1e21_V_per_m2": 0.56, "asymmetry": 0.03, "isotope": "2H", "quadrupole_coupling_size_MHz": 0.039, "highest_NQR_line_MHz": 0.029}}}, "structure": {"cell": {"a": 6.37, "b": 11.051, "c": 9.43}, "sites": [["Cs", "4a", 0, 0, 0], ["Rb", "4c", 0, 0.3033, 0.25], ["Cd", "4c", 0, 0.6398, 0.25], ["H", "8f", 0, 0.2692, 0.5886], ["H", "8g", 0.2299, 0.5411, 0.25]], "relaxed_in": "r²SCAN", "starting_structure": "a calculated one from the Alexandria database"}, "ground_state": {"method": "r²SCAN", "program": "dft", "energy_above_hull_meV_per_atom": 41, "magnetic_order": "none"}, "notes_on_the_results": {"notes": ["Where the asymmetry is near 1, Vzz's sign and axis say little."]}, "run_times": {"this_property": ["r²SCAN single point with electric field gradients (14 atoms, 120 k-points): 8 s on 4 vCPUs (AMD EPYC)."]}}